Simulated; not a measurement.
{"formula": "CrCoNi3", "space_group": "P2_1/m", "property": "relaxed structure and formation energy", "method": {"name": "r²SCAN", "program": "dft", "known_error": "On magnetic metals in our tests, it missed measured formation enthalpies by 0.08 eV per atom and volumes by 2% on average. Its competing phases and elements may have used any of our builds. Put on one zero, their energies agreed within 0.13 meV per atom in nine of ten, but about one magnetic run in fifty ended in another state."}, "notes": ["A learned potential took the relaxation's first steps, and DFT finished it. No distortion of lower symmetry was looked for, except any that an order of spins or orbitals brings, so the crystal may be unstable against one.", "The hull is built from a list of measured and predicted phases of these elements, in the same method. Most of those were relaxed by a learned potential and then loosely by DFT, which in a few left the potential's cell as it was.", "In our tests the cohesive energies of 22 transition metals missed by 0.4 eV per atom on average, and a compound carries its elements' errors in proportion.", "The states at the Fermi level are averaged over about 0.1 eV.", "A label such as Ni1 counts that element's sites, in the structure's order.", "The formation energy is relative to antiferromagnetic bcc Cr, ferromagnetic fcc Co (lower in r²SCAN than its usual form) and ferromagnetic fcc Ni.", "Our list of phases has no other structure of this formula, so none was compared.", "r²SCAN puts the magnetic metals Cr, Fe and Co too low in energy beside many of their compounds, so one that has been made can seem unstable, most of all where that element is among its competing phases. In our tests, the formation energies of CoSb, Co₂P, Zr₂Co, HfCo₂, FeGe, FeSi and Cr₃Si lay about 0.1 to 0.2 eV per atom above measured ones, but those of Pt's alloys with Cr or Fe (CrPt₃, FePt, FePt₃ and Fe₃Pt) lay about as far below.", "A non-collinear magnetic order, of which none was calculated, may be lower.", "r²SCAN can give a metal moments that are too large, or that the real one lacks, and can choose the wrong order."], "caution": "Some of these results are doubtful; see the notes after them.", "structure": {"cell": {"a": 4.321, "b": 4.039, "c": 6.671, "beta": 108.98}, "sites": [["Cr", "2e", 0.1351, 0.25, 0.1049], ["Co", "2e", 0.7348, 0.25, 0.3043], ["Ni", "2e", 0.3357, 0.25, 0.5054], ["Ni", "2e", 0.5169, 0.25, 0.8982], ["Ni", "2e", 0.9296, 0.25, 0.6912]], "relaxed_in": "r²SCAN", "before_relaxation": {"source": "a calculated one from the Alexandria database", "space_group": "P2_1/m", "cell": {"a": 4.32, "b": 4.023, "c": 6.643, "beta": 108.71}, "sites": [["Cr", "2e", 0.1313, 0.25, 0.103], ["Co", "2e", 0.7322, 0.25, 0.2968], ["Ni", "2e", 0.3331, 0.25, 0.5026], ["Ni", "2e", 0.5258, 0.25, 0.9021], ["Ni", "2e", 0.9299, 0.25, 0.6964]]}}, "values": {"formation_energy_eV_per_atom": 0.076, "energy_above_hull_meV_per_atom": 86, "cohesive_energy_eV_per_atom": 4.36, "band_gap_eV": 0.0, "states_at_fermi_level_per_eV_per_atom": 0.95, "unenhanced_sommerfeld_coefficient_mJ_per_K2_per_mol_of_atoms": 2.24, "density_g_per_cm3": 8.66, "volume_Å3_per_atom": 11.01, "magnetic_order": "ferrimagnetic", "kind_of_order_is_decided_in_this_method": false, "net_moment_μB_per_formula_unit": 3.22, "dimensions_of_bonding": 3, "is_polar": false, "nearest_neighbours_Å": {"Co–Ni": 2.44, "Ni–Ni": 2.46, "Cr–Ni": 2.47}, "neighbours": {"Cr": "8 Ni at 2.47 to 2.61 Å, 2 Co at 2.50 Å and 2 Cr at 2.52 Å [anticuboctahedron]", "Co": "10 Ni at 2.44 to 2.56 Å and 2 Cr at 2.50 Å [anticuboctahedron]", "Ni1": "7 Ni (2 at 2.46 and 5 at 2.48 Å), 4 Co (2 at 2.46 and 2 at 2.51 Å) and 1 Cr at 2.53 Å [anticuboctahedron]", "Ni2": "5 Ni (3 at 2.46, 1 at 2.48 and 1 at 2.59 Å), 4 Cr (1 at 2.47, 2 at 2.52 and 1 at 2.58 Å) and 3 Co (2 at 2.48 and 1 at 2.56 Å) [anticuboctahedron]", "Ni3": "3 Co (1 at 2.44 and 2 at 2.48 Å), 6 Ni (3 at 2.46, 2 at 2.48 and 1 at 2.59 Å) and 3 Cr (2 at 2.50 and 1 at 2.61 Å) [anticuboctahedron]"}, "shortest_distances_of_other_pairs_Å": {"Co–Co": 3.5}, "lowest_mixture_of_other_formulas": [{"formula": "CoNi8", "space_group": "I4/mmm", "share_of_atoms": 0.514, "formation_energy_eV_per_atom": -0.007, "structure_is_from": "Alexandria"}, {"formula": "CoNi", "space_group": "Pmma", "share_of_atoms": 0.286, "formation_energy_eV_per_atom": -0.024, "structure_is_from": "our own calculations"}, {"formula": "Cr", "share_of_atoms": 0.2}], "energy_above_that_mixture_meV_per_atom": 86}, "notes_on_the_results": {"notes": ["The magnetic order is undecided, since the lowest states are too close to rank with confidence.", "In its magnetic order, a distortion shifts atoms by up to 0.02 Å, which is averaged out in the structure that is given."]}, "run_times": {"relaxation_and_ground_state": ["The learned potential PET-OMat, first guess at the structure, which DFT may not use (10 atoms): 9 s on 4 vCPUs (Intel Xeon).", "r²SCAN single point, 3 runs (10 atoms): from 20 s (90 k-points, spin-polarised) to 25 s (400 k-points, light settings) on 4 vCPUs, summing to 66 s.", "r²SCAN single point, 73 runs (spin-polarised): from 9 s (10 atoms, 400 k-points, light settings) to 55 s (20 atoms, 200 k-points, light settings) on 16 vCPUs, summing to 26 min.", "r²SCAN relaxation, 9 runs (spin-polarised): from 19 s (10 atoms, 324 k-points, 5 steps) to 62 s (20 atoms, 192 k-points, 9 steps) on 16 vCPUs (AMD EPYC), summing to 5.9 min.", "r²SCAN single point with band energies, 2 runs (10 atoms, 840 k-points, spin-polarised): 60 s (bands at 283 k-points) and 68 s (bands at 284 k-points) on 16 vCPUs (AMD EPYC).", "Together these used 9.2 vCPU-hours."]}}